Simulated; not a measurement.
{"material": "amorphous Sn₇₄In₂₆ oxide", "family": "amorphous oxide semiconductors", "design": {"base": "Sn", "second": "In", "second_percent": 26, "third": null, "third_percent": 0, "fourth": null, "fourth_percent": 0}, "nominal_atomic_percent": {"In": 9.06, "O": 65.16, "Sn": 25.78}, "method": "The learned potential PET-MAD-S 1.6 cooled 6 melts of about 100 atoms (starting temperature 3400 to 4000 K) at 75 to 88 K/ps, with its pressure corrected to DFT's, to 45% of their starting temperature, and then to 300 K in a few ps. r²SCAN+rVV10 then relaxed each glass's atoms and volume at 0 K. Springs kept the hot anions from pairing. So fast a quench leaves more disorder than a real glass has, and the composition may really crystallise or unmix. VASP then calculated the cells in r²SCAN+rVV10 at one k-point, without spin. A cell counts as relaxed if no force is over 0.15 eV/Å. A learned potential proposes how the ions follow a strain or a field, and directions in which it slides are pinned. That can leave one cell's modulus a fifth too high. The moduli are Voigt's averages, an upper bound. Neighbours are counted within 1.32 times the cation's usual distance to its three nearest anions, and their means are over the cations. The mean bond length averages each kind of bond's median. The formation energy is from the elements' crystals and molecules, whose runs had their own cutoff and k-meshes, with no correction. The electrons' responses are plain r²SCAN's. ε∞ is from our DFT code, by perturbation theory on a 3×3×3 mesh, with the cells as VASP had relaxed them. The ions' part of κ is VASP's, with Born charges from a finite field at one k-point. The spectrum is VASP's, of independent electrons on a 3×3×3 mesh, with the empty bands raised by HSE06's shift. Tauc's line is fitted where α is 30,000 to 200,000 per cm, and no gap is given where it ends well below the cells' lowest transitions. The index is at 633 nm, from our DFT code's ε∞, with that spectrum's dispersion.", "check_against_measurements": {"summary": "Against measurements on dense films and bulk glasses of oxides and oxynitrides, this method's mean error, and its root-mean-square error in a change, were: density 1% low and 5% (45 cases); Young's modulus 18% low and 21% (29 cases); index 1% high and 3% (34 cases); dielectric constant κ 3% low and 37% (76 cases); Tauc gap 13% low and 23% (31 cases, and 1 with no value). Over amorphous materials of all sorts, they were 1% high and 2% for 50 bond lengths, and 1% high and 13% for 53 coordination numbers. No formation energy or thermal conductivity was compared. Those cases had ε∞ from VASP's finite field at one k-point, so the index and κ with our DFT code's ε∞ haven't been compared with measurements.", "properties": {"density": {"bar": "met", "least_change_taken_as_resolved": "12%"}, "Young's modulus": {"bar": "missed, with an error in a change of 21% (23% among films), against a bar of 11% and 64% for predicting no change", "least_change_taken_as_resolved": "26%"}, "refractive index": {"bar": "missed, with an error in a change of 4.1% among films, against a bar of 3.5% and 19% for predicting no change", "least_change_taken_as_resolved": "7%"}, "dielectric constant κ": {"bar": "missed, with an error in a change of 37% (45% among films), against a bar of 15% and 90% for predicting no change", "least_change_taken_as_resolved": "57%"}, "mean bond length": {"bar": "missed, with an error in a change of 2.7% among films, against a bar of 2% and 22% for predicting no change", "least_change_taken_as_resolved": "4%"}, "mean coordination number": {"bar": "missed, with an error in a change of 13% (15% among films), against a bar of 10% and 69% for predicting no change", "least_change_taken_as_resolved": "17%"}}}, "density_g_per_cm3": {"mean": 6.732, "standard_error": 0.046, "cells": 6}, "youngs_modulus_gpa": {"mean": 129.873, "standard_error": 3.785, "cells": 6}, "refractive_index": {"mean": 2.177, "standard_error": 0.014, "cells": 4}, "static_dielectric_constant": {"mean": 16.265, "standard_error": 1.046, "cells": 4}, "tauc_gap_ev": {"mean": 2.06, "standard_error": 0.045, "cells": 4}, "mean_coordination": {"mean": 5.871, "standard_error": 0.037, "cells": 6}, "mean_bond_length_angstrom": {"mean": 2.092, "standard_error": 0.002, "cells": 6}, "formation_energy_ev_per_atom": {"mean": -1.759, "standard_error": 0.003, "cells": 6}, "reuss_lower_bound_on_youngs_modulus_gpa": 123.918, "neighbours": {"In": {"O": {"number": 5.833, "median_distance_angstrom": 2.163}}, "O": {"In": {"number": 0.802, "median_distance_angstrom": 2.163}, "Sn": {"number": 2.336, "median_distance_angstrom": 2.068}}, "Sn": {"O": {"number": 5.885, "median_distance_angstrom": 2.068}}}, "spectrum": {"note": "Near and below the gap it includes the defect states that so fast a quench leaves.", "photon_energy_ev": [1.1, 1.6, 2.1, 2.6, 3.1, 3.6, 4.1, 4.6, 5.1], "epsilon_2": [0.0, 0.003, 0.016, 0.165, 0.386, 0.824, 1.081, 1.374, 1.536]}, "notes_on_the_results": {"remarks": ["HSE06's highest filled and lowest empty levels at Γ, which may be a defect's, lie 2.16, 1.70, 1.88, 1.88 eV apart in the cells. It puts the six levels on each side of the gap 1.11 eV further apart, on average, than r²SCAN does.", "Tauc's line is fitted to the cells' mean r²SCAN spectrum of independent electrons, raised by that much, where α is 30,000 to 200,000 cm⁻¹. α first reaches 10,000 cm⁻¹ at 2.65 eV and 100,000 cm⁻¹ at 4.15 eV.", "The cells' own indices are 2.141, 2.175, 2.179, 2.212, and those cells' mean density is 6.765 g/cm³.", "These cells' mean spectrum absorbs at the index's wavelength (α is about 2,000 cm⁻¹), so that figure is the real part."]}, "run_times": ["r²SCAN response to a field in our DFT code, 4 runs (98 to 103 atoms): 26 to 31 s each on one H100."]}